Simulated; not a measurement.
{"property": "migration barrier, by several methods", "host": "MgO", "host_structure": "rock-salt", "defect": "interstitial S", "charge": 2, "unpaired_electrons": 0, "definition": "The highest point of the lowest path that was found on which the guest can travel without end in at least one direction, counted from the defect's lowest form (a form is a relaxed local minimum), at a fixed charge and spin. As for diffusion in equilibrium, the path needn't pass through that form, though a guest that starts there has to get out of it first. The guest may take a host atom's site while that atom stays beside it (within 3.3 Å for the lowest form, unless the path has a lower one, and about 4.7 Å on the way, or 0.3 Å more in the larger cell). It leaves out the energy to form the defect, and any trapping at others. That path is r²SCAN's, for travel within the (1 1 1) plane. A rough first look in r²SCAN tried the charges +2, 0 and −2. This one was taken as the lowest of those over part of the gap. It needn't be the stable one at a given Fermi level.", "in_every_method": "The structures are r²SCAN's, in fixed supercells on the host's r²SCAN lattice, and the other methods' values are at those. A method shares the doubts of those that it builds on. There is no zero-point, thermal or spin–orbit term, and the two functionals have no added dispersion term. The values are for supercells with no spin polarisation, and a state with opposite moments on two parts of the defect can be lower. A charged cell has a uniform background, and no correction, which would nearly cancel in a barrier.", "check_against_measurements": "The only measured barriers of interstitials in oxides were of H, Li and He in TiO₂, SnO₂ and In₂O₃. The methods agreed far better with each other than with those. The search can miss a lower form or path, which no later method would mend, and a measured barrier can include trapping or be along a harder direction.", "methods": [{"method": "r²SCAN", "program": "dft", "how": "Plane-wave PAW DFT, on the host's r²SCAN lattice, with the supercell fixed and all atoms free. Forms were relaxed from many starts and joined by climbing-image elastic bands, in r²SCAN at 420 eV, in 128 sites with one mean-value k-point. The search then went on from its low forms and hops in 250 sites with the Γ point. In all it took 95 relaxations and 79 bands in r²SCAN. r²SCAN's barrier is from single points on the deciding structures, at 520 eV with one mean-value k-point. Those runs were made earlier, and aren't among the times below.", "known_error": "It missed 5 measured barriers in oxides by 0.42 eV on average (at worst 1.16 too low).", "barrier_eV": 0.33}, {"method": "HSE06", "program": "dft", "how": "r²SCAN's value, plus the change from r²SCAN to HSE06 in self-consistent single points, in 128 sites at 520 eV with one mean-value k-point.", "known_error": "It missed 5 measured barriers in oxides by 0.44 eV on average (at worst 1.17 too low).", "barrier_eV": 0.66}, {"method": "RPA+ on r²SCAN's orbitals", "program": "dft", "how": "r²SCAN's value, plus the change from r²SCAN to exact exchange with random-phase correlation and a local short-range correction, evaluated once on r²SCAN's orbitals. That is for the whole cell of 128 sites at 500 eV, without the cores' correlation, at the one k-point (½, ½, 0).", "known_error": "It missed 5 measured barriers in oxides by 0.47 eV on average (at worst 1.16 too low). Another k-point moved its change by up to 0.24 eV in a test with a small gap, and by 0.03 or less in four others.", "barrier_eV": 0.57, "each_run_with_its_scf": ["38.3 minutes on 32 vCPUs, with 34 GiB", "40.2 minutes on 32 vCPUs, with 34 GiB"]}, {"method": "RPA+ on HSE06's orbitals", "program": "dft", "how": "HSE06's value, plus the change from HSE06 to exact exchange with random-phase correlation and a local short-range correction, evaluated once on HSE06's orbitals. That is for the whole cell of 128 sites at 500 eV, without the cores' correlation, at the one k-point (½, ½, 0).", "known_error": "It missed 5 measured barriers in oxides by 0.47 eV on average (at worst 1.16 too low). Other k-points moved its change by up to 0.05 eV in five hops in Si and Ge.", "barrier_eV": 0.59, "each_run_with_its_scf": ["55.3 minutes on 60 vCPUs, with 48 GiB", "59.5 minutes on 60 vCPUs, with 47 GiB"]}, {"method": "CCSD(T) embedded in RPA+", "program": "dft", "how": "The value in RPA+ on HSE06's orbitals, plus the change when coupled cluster with singles, doubles and perturbative triples replaces it for a region around the defect, in the same cell and at the same k-point. It keeps about 8 to 11 virtual natural orbitals for each occupied one, with an MP2 correction for more. The rest of the crystal stays in RPA+.", "known_error": "It missed 5 measured barriers in oxides by 0.46 eV on average (at worst 1.13 too low). A larger region or more virtual orbitals moved it by up to 0.03 eV in five simple closed-shell hops.", "why_null": "It wasn't run, since a region of whole shells, with all the nearest neighbours of the atoms that change, would have over about 48 occupied orbitals, the limit that was set for these machines' memory.", "barrier_eV": null}], "structures": {"about": "r²SCAN's places in the smaller cell, in Å, of the atoms near the change, at the minimum and then at the saddle, where like atoms are paired by nearness. The saddle needn't lie beside the minimum, so the arrows needn't show a single hop, and an atom's periodic image may be nearer to the guest than the place that is shown.", "unit_cell_ang": [[4.204, 0.0, 0.0], [0.0, 4.204, 0.0], [0.0, 0.0, 4.204]], "supercell_ang": [[0.0, 8.409, 8.409], [8.409, 0.0, 8.409], [8.409, 8.409, 0.0]], "atoms": ["S 0.00 0.00 0.00 → -0.34 -0.06 -0.29", "O 0.50 0.71 1.49 → 0.63 0.96 1.66", "Mg -1.77 -1.30 -0.25 → -1.88 -1.52 -0.10", "Mg 1.19 1.59 -0.79 → 1.11 1.47 -0.48", "O 1.02 -1.29 -0.14 → 0.88 -1.29 -0.29", "O -1.61 1.21 -0.25 → -1.61 1.20 -0.29", "O 0.68 3.28 -0.29 → 0.69 3.27 -0.31", "O -3.64 -1.09 -0.28 → -3.67 -1.10 -0.28", "O 2.92 1.04 -0.31 → 2.91 1.04 -0.31", "O -1.43 -3.22 -0.28 → -1.44 -3.32 -0.27", "O 0.72 1.07 -2.54 → 0.75 1.10 -2.45", "O -1.52 -1.16 1.86 → -1.50 -1.16 1.86", "Mg 0.74 -1.29 1.98 → 0.70 -1.16 1.89", "O -1.40 -1.06 -2.30 → -1.37 -1.03 -2.25", "Mg -1.58 1.03 1.84 → -1.50 1.05 1.87", "Mg 2.87 0.99 1.78 → 2.83 1.00 1.81", "Mg 0.65 3.24 1.78 → 0.66 3.17 1.81", "Mg 0.66 1.00 4.02 → 0.67 1.01 3.94", "Mg 2.91 3.26 -0.26 → 2.88 3.23 -0.29", "Mg 0.63 3.26 -2.54 → 0.68 3.21 -2.47", "Mg -3.57 -3.22 -0.29 → -3.63 -3.29 -0.29", "Mg 2.91 0.99 -2.53 → 2.87 1.02 -2.47", "Mg 0.71 -1.09 -2.48 → 0.75 -1.11 -2.48", "O 2.75 3.10 -2.35 → 2.79 3.14 -2.38", "Mg -3.60 -1.10 1.86 → -3.62 -1.08 1.88", "Mg -1.46 -3.23 1.85 → -1.43 -3.27 1.88", "Mg -1.44 1.05 -2.39 → -1.45 1.09 -2.46", "Mg -3.56 -1.07 -2.41 → -3.58 -1.06 -2.39", "Mg -1.41 -3.20 -2.40 → -1.41 -3.23 -2.39", "O 2.81 -1.09 1.84 → 2.79 -1.08 1.81", "O -1.41 3.12 1.82 → -1.42 3.13 1.81", "Mg -3.61 1.06 -0.29 → -3.63 1.04 -0.29", "O 2.73 3.08 1.78 → 2.76 3.10 1.78", "O 0.67 -1.08 3.93 → 0.67 -1.08 3.90", "O -1.41 1.01 3.88 → -1.42 1.01 3.90", "O -3.57 -3.21 1.81 → -3.55 -3.20 1.80", "O 2.72 1.01 3.86 → 2.75 1.01 3.88", "O 0.67 3.07 3.86 → 0.67 3.10 3.88", "Mg -1.45 3.19 -0.29 → -1.45 3.22 -0.30", "Mg 0.70 -3.29 -0.28 → 0.70 -3.30 -0.29", "Mg 2.95 -1.11 -0.29 → 2.89 -1.10 -0.30", "O -3.53 -3.18 -2.38 → -3.51 -3.16 -2.37"]}, "run_times": ["r²SCAN single point, in the DFT code, 2 runs (129 atoms): 11 to 13 s each on 16 vCPUs (AMD EPYC).", "HSE06 single point, in the DFT code, 2 runs (129 atoms): 74 to 85 s each on 16 vCPUs (AMD EPYC).", "RPA+ single point on r²SCAN's orbitals, in the DFT code, 2 runs (129 atoms): 2,301 to 2,412 s each on 32 vCPUs (AMD EPYC).", "RPA+ single point on HSE06's orbitals, in the DFT code, 2 runs (129 atoms): 3,319 to 3,568 s each on 60 vCPUs (Intel Xeon)."]}